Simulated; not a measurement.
{"formula": "Na2Ta4O11", "space_group": "R-3c", "property": "doping limits", "method": {"name": "r²SCAN supercells of the charged native defects, at one k-point, corrected for their size, and set against HSE06's band edges", "program": "VASP 6.6.1, with our DFT code for the band edges and the permittivity, and pydefect 0.10.1 for the correction", "known_error": "Where two crystals' limits differed by 0.75 eV or more, the one with the lower value had reached the higher measured carrier density in 26 of 26 p-type pairs, mostly against three oxides, and 36 of 47 n-type ones, and in wide gaps the limits can be too hopeful by 0.7 eV or more."}, "notes": ["The limits are from vacancies of Na, Ta and O; interstitial Na, Ta and O; the antisites O on Na, O on Ta, Na on O, Ta on O, Ta on Na and Na on Ta. Net charges are in brackets, with any spin. With its electrons paired, each is taken at its usual charges, or, if it has none, at growing charges of both signs, up to one that is too great for it, and beyond 4 only as far as its ions' full charges lead. Unpaired electrons are tried where one of those states has a level for them. A listed state needn't be the defect's stable one anywhere in the gap, and at a high charge may include carriers that the host traps beside it. The supercell has 102 atoms, and its images lie 10.8 Å apart. There, at one mean-value k-point, away from Γ, VASP relaxed 107 defect structures with PBEsol, and then, with r²SCAN, each defect's best at each charge that it held. A relaxation stops, often at its first step in the second functional, once it is predicted to gain under 4 meV more in the first or 8 meV in the second, and that gain is counted. One that runs out of steps may have up to 50 meV left. The size correction (after Kumagai and Oba) uses a static permittivity of 43 to 75 by axis.", "A limit is the Fermi level at which the first of these native defects costs nothing, and says nothing of whether a dopant dissolves or is shallow.", "The remaining notes are on the crystal's structure and ground state.", "In a wide-gap oxide of Ti, V, Nb, Ta, Mo or W, the gap in r²SCAN is typically 0 to 15% below the measured edge of absorption, by our tests.", "With spin–orbit coupling a gap in r²SCAN is usually too narrow, so it needn't be nearer the real one than the gap without."], "caution": "The crystal's structure or ground state is in some doubt; see the notes after the results.", "structure": {"cell": {"a": 6.212, "c": 36.685}, "sites": [["Na", "12c", 0, 0, 0.1655], ["Ta", "6b", 0, 0, 0], ["Ta", "18e", 0.3633, 0, 0.25], ["O", "12c", 0, 0, 0.0939], ["O", "18e", 0.752, 0, 0.25], ["O", "36f", 0.0319, 0.2775, 0.5307]], "relaxed_in": "r²SCAN", "starting_structure": "a measured one from the Crystallography Open Database"}, "values": {"host_band_gap_eV": 5.01, "p_type_limit_above_valence_band_eV": 1.71, "n_type_limit_below_conduction_band_eV": 0.43, "growth_for_these_limits": "the best for each doping"}, "ground_state": {"method": "r²SCAN", "program": "our DFT code", "energy_above_hull_meV_per_atom": 0, "magnetic_order": "none"}, "notes_on_the_results": {"notes": ["Aligned by the mean electrostatic potential, HSE06's valence-band top lies 0.71 eV below r²SCAN's, and its conduction-band bottom 0.31 eV above r²SCAN's, whose gap is 3.99 eV with the supercell's settings. These values leave out spin–orbit coupling, which narrows the ground state's gap by 0.13 eV. HSE06 can make a gap this wide too narrow, and both limits too hopeful. In our tests the limits were up to 0.7 eV too hopeful in main-group oxides and nitrides, and the gaps fell shortest in salts, while those of titanates and a tantalate were about right. The chemical potentials are bounded by the crystal's competing phases, calculated in our DFT code with r²SCAN at 0 K, and by O₂ at 1000 K and 1 bar, with free energies from CODATA and the NIST-JANAF tables. Any lower form of its own formula is ignored.", "p-type limit: 1.71 eV, counted from the valence-band top into the gap. With the Fermi level there, Ta on Na (4+) costs nothing. This is in the growth that favours p-type doping most, with chemical potentials, counted from the elements at 0 K, of −2.99 eV for Na, −8.21 eV for Ta and −1.10 eV for O, in equilibrium with O₂ gas at 1000 K and 1 bar and solid NaTaO₃ from the Materials Project.", "In that growth, with the Fermi level at the valence-band top, the formation energies, in the order in which the donors would pin it, are −6.85 eV for Ta on Na (4+), −7.31 eV for interstitial Ta (5+), −2.88 eV for the O vacancy (2+), −9.14 eV for Ta on O (7+), −3.35 eV for Na on O (3+), −5.93 eV for Ta on O (6+, spin 1/2), −2.85 eV for Ta on Na (3+, spin 1/2), −3.62 eV for interstitial Ta (4+, spin 1/2), −3.37 eV for Ta on O (5+), −0.63 eV for interstitial Na (+), −0.09 eV for Ta on O (4+, spin 1/2), 0.15 eV for Na on O (2+, spin 1/2), 0.62 eV for O on Na (3+), 0.96 eV for O on Na (2+, spin 1/2), 3.49 eV for O on Ta (4+, spin 1/2), 3.28 eV for Ta on O (3+), 1.24 eV for the O vacancy (+, spin 1/2), 4.59 eV for O on Ta (3+), 2.04 eV for O on Na (+, spin 1), 6.88 eV for O on Ta (2+, spin 3/2), 3.45 eV for Na on O (+), 7.42 eV for Ta on O (2+, spin 1/2), 7.98 eV for O on Ta (+, spin 1) and 11.55 eV for Ta on O (+). Ta on Na (4+) has 6 O at 1.99 to 2.14 Å, where Na had 7 O at 2.45 to 2.72 Å (of which 1 O is now 3.04 Å away), and 3 O atoms have moved 0.7 to 0.8 Å towards the defect's site.", "n-type limit: 0.43 eV, counted from the conduction-band bottom into the gap. With the Fermi level there, the Na vacancy (−) costs nothing. This is in the growth that favours n-type doping most, with chemical potentials, counted from the elements at 0 K, of −1.47 eV for Na, −0.61 eV for Ta and −4.14 eV for O, in equilibrium with solid NaTaO₃ from the Materials Project and solid NaTa₃O₆ from our own calculations. The limit depends on how stable solid NaTa₃O₆ really is, for which only a predicted structure was used.", "In that growth, with the Fermi level at the conduction-band bottom, the formation energies, in the order in which the acceptors would pin it, are −0.43 eV for the Na vacancy (−), −0.62 eV for Na on Ta (4−), −0.04 eV for interstitial O (2−), 0.28 eV for the Ta vacancy (5−), 0.21 eV for O on Na (3−), 2.33 eV for O on Ta (7−), 4.66 eV for O on Ta (6−, spin 1/2), 5.32 eV for O on Ta (5−), 3.43 eV for Na on Ta (3−, spin 1/2), 4.97 eV for the Ta vacancy (4−, spin 1/2), 3.42 eV for O on Na (2−, spin 1/2), 7.78 eV for O on Ta (4−, spin 1/2), 3.05 eV for interstitial O (−, spin 1/2), 10.29 eV for O on Ta (3−), 5.07 eV for O on Na (−), 6.59 eV for Ta on O (−), 13.25 eV for O on Ta (2−, spin 1/2) and 16.93 eV for O on Ta (−, spin 1). Around the Na vacancy (−), its 7 nearest O (at first 2.45 to 2.72 Å away) move about 0.1 Å outwards.", "Na on O (−), Ta on O (3−) and Ta on O (2−) are left out, since each doesn't hold that charge here, and gives electrons to the conduction band or to distant atoms. Whether a defect holds a charge was tested only in PBEsol or r²SCAN, so a state that is left out might be held with the Fermi level between r²SCAN's band edge and HSE06's. A hole or an electron in a wide orbital that is made of a band's own states is taken to move with that band's edge from r²SCAN to HSE06. The formation energies above include that change, which is 0.71 eV for the Ta vacancy (4−, spin 1/2) and 0.62 eV for Ta on O (−).", "The remaining notes are on the crystal's structure and ground state.", "The ground state's band edges weren't searched for again with spin–orbit coupling, so its gap with that may be too wide."]}, "run_times": {"this_property": ["Our DFT code, r²SCAN single point (34 atoms, 32 k-points): 26 s on 4 vCPUs (Intel Xeon).", "Our DFT code, HSE06 single point (34 atoms, 16 k-points): 34 s on 16 vCPUs (AMD EPYC).", "Our DFT code, r²SCAN single point with band energies (34 atoms, 50 k-points, bands at 4 k-points): 13 s on 4 vCPUs (AMD EPYC).", "Our DFT code, r²SCAN DFPT Γ-point phonons, permittivity and Born charges with their ground state (34 atoms, 32 k-points, further k-points of its own for the field's response): 93 s on 16 vCPUs (AMD EPYC).", "pydefect, finite-size charge corrections, 153 runs: 2 to 4 s each on 4 vCPUs, summing to 5.6 min.", "Its runs, timed or not, include those on the perfect crystal, and any on an element, but not those behind its hull of competing phases."]}}